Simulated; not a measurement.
{"formula": "Ba4Ru3O10", "space_group": "Cmce", "property": "relaxed structure and ground state", "method": {"name": "HSEsol", "program": "dft", "in_general": "The crystal is relaxed with density functional theory in a plane-wave PAW code, using HSEsol, a hybrid of PBEsol with a quarter of exact exchange at short range, with spin. DFT starts from a learned potential's guess (PET-MAD or PET-OMat) where that lies near the starting structure, and from the starting structure too where the guess goes far. A few collinear magnetic orders are tried wherever a moment survives, and the relaxation keeps the starting symmetry unless such an order lowers it. All this is at 0 K, for perfectly ordered crystals, without zero-point energy, spin–orbit coupling, a Hubbard U or long-range dispersion forces. Here r²SCAN relaxes each crystal first and searches its magnetic orders. HSEsol then relaxes it again on a coarser k-mesh, and its energy is corrected to the usual mesh by the change that r²SCAN shows between the two. In HSE06, where we tested it, that leaves an error of about 2 meV per atom in an insulator, and up to 20 in a metal. Where both functionals give a crystal no moments and a gap of over 0.15 eV, and r²SCAN shows that the coarser mesh displaces its structure, that is corrected in the same way.", "caveats": ["HSEsol keeps HSE06's screening length, which HSE06's authors chose partly by its agreement with 13 solids' measured band gaps, and this crystal may have been among them."]}, "structure": {"cell": {"a": 5.712, "b": 13.095, "c": 12.908}, "sites": [["Ba", "8f", 0, 0.036, 0.3627], ["Ba", "8f", 0, 0.2385, 0.1102], ["Ru", "4a", 0, 0, 0], ["Ru", "8f", 0, 0.1228, 0.8515], ["O", "8e", 0.25, 0.379, 0.25], ["O", "8f", 0, 0.0342, 0.1535], ["O", "8f", 0, 0.2336, 0.3544], ["O", "16g", 0.2315, 0.1117, 0.9633]], "relaxed_in": "HSEsol", "starting_structure": "a calculated one from the Materials Project", "before_relaxation": {"space_group": "Cmce", "cell": {"a": 5.823, "b": 13.325, "c": 13.107}, "sites": [["Ba", "8f", 0, 0.0352, 0.3616], ["Ba", "8f", 0, 0.2403, 0.1118], ["Ru", "4a", 0, 0, 0], ["Ru", "8f", 0, 0.1233, 0.8515], ["O", "8e", 0.25, 0.3796, 0.25], ["O", "8f", 0, 0.034, 0.1518], ["O", "8f", 0, 0.2334, 0.353], ["O", "16g", 0.2308, 0.1099, 0.9651]]}}, "values": {"volume_Å3_per_atom": 14.2, "density_g_per_cm3": 6.97, "formation_energy_eV_per_atom": -2.079, "band_gap_eV": 1.58, "least_direct_gap_eV": 1.59, "magnetic_order": "antiferromagnetic", "net_spin_moment_μB_per_formula_unit": 0.0, "largest_atomic_spin_moment_μB": 1.18}, "notes_on_the_results": {"notes": ["Relaxed Ba₄Ru₃O₁₀: space group Cmce, 34 atoms in the primitive cell, 14.20 Å³ per atom, 6.97 g/cm³", "Neighbours: Ba1 has 10 O at 2.59 to 2.90 Å. Ba2 has 10 O at 2.66 to 3.15 Å [1 more O at 3.32 Å]. Ru1 has 6 O at 2.03 Å and 2 Ru at 2.50 Å [RuO₆ octahedron, angles 81 to 99°]. Ru2 has 6 O at 1.88 to 2.06 Å and 1 Ru at 2.50 Å [RuO₆ octahedron, angles 85 to 95°]. O1 has 2 Ru at 1.94 Å (179° apart) and 4 Ba (2 at 2.89 and 2 at 2.95 Å). O2 and O4 have 2 Ru at 1.96 to 2.06 Å (75 to 78° apart) and 4 Ba at 2.66 to 2.90 Å. O3 has 1 Ru at 1.88 Å and 4 Ba (1 at 2.59, 2 at 2.89 and 1 at 3.15 Å). The shortest Ba–Ru distance is 3.39 Å and Ba–Ba 3.67 Å.", "Formation energy: −2.079 eV per atom, from bcc Ba (space group Im-3m), hcp Ru (space group P6_3/mmc) and O₂ molecules.", "Magnetism: antiferromagnetic, with no net moment. Spins are opposed in all of the Ru2–Ru2 pairs at 3.88 Å and in all at 5.00 Å. The spins form alternating (001) layers, 2.6 to 3.8 Å apart. The pairs that O bridges at over 140° are Ru–O–Ru at 3.88 Å (179°), all opposed. The moments within atomic spheres, whose radii are about 0.4 of each atom's shortest bond and so grow with it, are Ru2 ±1.18, O2 ±0.05, O3 ±0.16, O4 ±0.07 μB. r²SCAN searched the magnetic orders from 13 collinear starts, and its best with opposed spins was then relaxed in HSEsol, as were parallel spins. In HSEsol it lies 38 meV per magnetic atom below them. On HSEsol's own k-mesh, which can miss the band edges, the parallel state's gap is 0.41 eV, against this one's 1.59. In r²SCAN itself, the best order with opposed spins lies 25 meV per magnetic atom below parallel spins. The parallel state has little or no gap there.", "r²SCAN had relaxed the crystal to 14.78 Å³ per atom.", "Band gap (HSEsol): 1.58 eV, indirect, from a point near k = (0.17, 0.5, 0) to Γ. The least direct gap is 1.59 eV, at Γ. On this structure r²SCAN's gap is 0.45 eV, from the zone-boundary point k = (0, 1, 0) to a point near k = (0.4, 0, 0), and its least direct gap is 0.49 eV. Here k is in the reciprocal axes of the conventional cell."]}, "run_times": {"this_calculation": ["The learned potential PET-MAD, first guess at the structure, which DFT may not use (34 atoms): 12 s on 4 vCPUs (AMD EPYC).", "r²SCAN single point, 15 runs (spin-polarised): from 14 s (34 atoms, 48 k-points, light settings) to 3.3 min (68 atoms, 54 k-points, light settings) on 16 vCPUs, summing to 11 min.", "r²SCAN single point, 7 runs: from 16 s (34 atoms, 48 k-points, light settings) to 3.0 min (34 atoms, 48 k-points, spin-polarised, light settings) on 4 vCPUs, summing to 9.5 min.", "r²SCAN relaxation, 2 runs (34 atoms, 80 k-points): 46 s (9 steps) and 76 s (spin-polarised, 10 steps) on 16 vCPUs (AMD EPYC).", "r²SCAN relaxation (34 atoms, 48 k-points, spin-polarised, 6 steps): 2.6 min on 4 vCPUs (Intel Xeon 6975P-C).", "HSEsol single point, 4 runs (34 atoms, 12 k-points, spin-polarised): 5.0 to 10 min each on 16 vCPUs (AMD EPYC), summing to 30 min.", "PBEsol+U single point, 7 runs (34 atoms, 12 k-points, spin-polarised): 19 to 61 s each on 4 vCPUs, summing to 5.1 min.", "PBEsol+U search for the lowest filling of the orbitals, 2 runs (34 atoms, 12 k-points, spin-polarised, light settings): 9.6 to 20 min each on 4 vCPUs (Intel Xeon).", "PBEsol+U single point (34 atoms, 12 k-points, spin-polarised): 1.9 min on 4 vCPUs (Intel Xeon).", "HSEsol relaxation, 2 runs (34 atoms, 12 k-points, spin-polarised, 7 steps): 18 to 52 min each on 16 vCPUs.", "r²SCAN single point with band energies, 2 runs (34 atoms, 80 k-points, spin-polarised): 59 s (bands at 31 k-points) and 80 s (bands at 72 k-points) on 16 vCPUs (AMD EPYC).", "HSEsol single point with band energies (34 atoms, 24 k-points, bands at 5 k-points, spin-polarised): 8.4 min on 32 vCPUs (AMD EPYC).", "Together these used 39 vCPU-hours."]}}